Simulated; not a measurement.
{"formula": "ZnCr2(PO4)2", "space_group": "C2/c", "property": "magnetic ground state among collinear orders", "method": {"name": "r²SCAN+U (U = 1 eV on Cr)", "program": "dft", "known_error": "On oxides and halides with a U in our tests, it told rightly whether a magnet has a net moment or is an antiferromagnet in 158 of 184, missed measured ordered moments by 0.3 μB on average, and gave an order to 10 of 11 that really have none. Its competing phases and elements may have used any of our builds. Put on one zero, their energies agreed within 0.13 meV per atom in nine of ten, but about one magnetic run in fifty ended in another state."}, "notes": ["The moments are spins alone, and a site's is that within a sphere whose radius is about 0.4 of its atom's shortest bond.", "A label such as Cr1 counts that element's sites, in the structure's order.", "In our tests on oxides, the gap in r²SCAN with a U missed measured ones by 0.5 eV on average, and was about as often too wide as too narrow."], "caution": "Some of these results are doubtful; see the notes after them.", "structure": {"cell": {"a": 18.363, "b": 5.079, "c": 15.96, "beta": 121.75}, "sites": [["Zn", "8f", 0.1159, 0.1771, 0.132], ["Cr", "4c", 0.25, 0.25, 0], ["Cr", "4e", 0, 0.2427, 0.25], ["Cr", "8f", 0.1073, 0.254, 0.4737], ["P", "8f", 0.0098, 0.2813, 0.6], ["P", "8f", 0.2083, 0.237, 0.3583], ["O", "8f", 0.0148, 0.4185, 0.1271], ["O", "8f", 0.0194, 0.0964, 0.6783], ["O", "8f", 0.0789, 0.2591, 0.9961], ["O", "8f", 0.0841, 0.2113, 0.5836], ["O", "8f", 0.1239, 0.2851, 0.3582], ["O", "8f", 0.1949, 0.3019, 0.2587], ["O", "8f", 0.2242, 0.0726, 0.5606], ["O", "8f", 0.2592, 0.4578, 0.1094]], "relaxed_in": "r²SCAN+U (U = 1 eV on Cr)", "starting_structure": "a calculated one from the Materials Project"}, "values": {"magnetic_order": "ferrimagnetic", "kind_of_order_is_decided_in_this_method": true, "net_moment_μB_per_formula_unit": 0.0, "site_moments_μB": {"Cr1": 3.02, "Cr2": 3.14, "Cr3": -3.11}, "list_of_orders": [{"order": "spins opposed in all of the Cr2–Cr3 pairs at 3.07 Å, all of the Cr1–Cr3 pairs at 3.54 Å, 1/3 of the Cr3–Cr3 pairs at 5.09 Å and none at 6.14 Å", "energy_meV_per_magnetic_atom": -21}, {"order": "the ground state's order (spins opposed in all of the Cr2–Cr3 pairs at 3.07 Å, all of the Cr1–Cr3 pairs at 3.54 Å, none of the Cr3–Cr3 pairs at 5.09 Å and none at 6.14 Å)", "energy_meV_per_magnetic_atom": -21}, {"order": "spins opposed in all of the Cr2–Cr3 pairs at 3.07 Å, none of the Cr1–Cr3 pairs at 3.54 Å, 5/6 of the Cr3–Cr3 pairs at 5.09 Å and none at 6.14 Å", "energy_meV_per_magnetic_atom": -18.8}, {"order": "parallel spins", "energy_meV_per_magnetic_atom": 0}]}, "ground_state": {"method": "r²SCAN+U", "program": "dft", "energy_above_hull_meV_per_atom": 96}, "notes_on_the_results": {"notes": ["By their coarse meshes of k-points, the list's energies can be several meV off.", "Spins are opposed in all of the Cr2–Cr3 pairs at 3.04 Å and in all of the Cr1–Cr3 pairs at 3.50 Å.", "No state is clearly lower than this one, of those found from 45 collinear starts. The list's distances and energies, per Cr, are from rougher runs with fewer k-points, on the structure relaxed from parallel spins. With the two compared states relaxed and with the full k-points, this state lies 23 meV per Cr below parallel spins. The list leaves out further states, from −16.8 up.", "The electrons with a U may settle in several states, and this is the lowest that a search found in this cell."]}}